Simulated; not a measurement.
{"formula": "LaPd6Al", "space_group": "P4/mmm", "property": "relaxed structure and formation energy", "method": {"name": "r²SCAN", "program": "dft", "known_error": "On alloys and other crystals with few anions or none in our tests, it missed measured formation enthalpies by 0.05 eV per atom and volumes by 1.5% on average. Its competing phases and elements may have used any of our builds. Put on one zero, their energies agreed within 0.13 meV per atom in nine of ten, but about one magnetic run in fifty ended in another state."}, "notes": ["A learned potential took the relaxation's first steps, and DFT finished it. No distortion of lower symmetry was looked for, except any that an order of spins or orbitals brings, so the crystal may be unstable against one.", "The hull is built from a list of measured and predicted phases of these elements, in the same method. Most of those were relaxed by a learned potential and then loosely by DFT, which in a few left the potential's cell as it was.", "In our tests the cohesive energies of 22 transition metals missed by 0.4 eV per atom on average, and a compound carries its elements' errors in proportion.", "The states at the Fermi level are averaged over about 0.1 eV.", "A label such as Pd1 counts that element's sites, in the structure's order.", "The formation energy is relative to double hcp La, fcc Pd (ferromagnetic in r²SCAN, unlike the real metal; the moments lower that metal by about 10 meV per Pd atom) and fcc Al.", "Our list of phases has no other structure of this formula, so none was compared."], "structure": {"cell": {"a": 4.123, "c": 7.807}, "sites": [["La", "1a", 0, 0, 0], ["Pd", "1c", 0.5, 0.5, 0], ["Pd", "1d", 0.5, 0.5, 0.5], ["Pd", "4i", 0, 0.5, 0.2786], ["Al", "1b", 0, 0, 0.5]], "relaxed_in": "r²SCAN", "before_relaxation": {"source": "a calculated one from the Alexandria database", "space_group": "P4/mmm", "cell": {"a": 4.154, "c": 7.866}, "sites": [["La", "1a", 0, 0, 0], ["Pd", "1c", 0.5, 0.5, 0], ["Pd", "1d", 0.5, 0.5, 0.5], ["Pd", "4i", 0, 0.5, 0.277], ["Al", "1b", 0, 0, 0.5]]}}, "values": {"formation_energy_eV_per_atom": -0.695, "energy_above_hull_meV_per_atom": 43, "cohesive_energy_eV_per_atom": 4.71, "band_gap_eV": 0.0, "states_at_fermi_level_per_eV_per_atom": 0.39, "unenhanced_sommerfeld_coefficient_mJ_per_K2_per_mol_of_atoms": 0.92, "density_g_per_cm3": 10.07, "volume_Å3_per_atom": 16.59, "magnetic_order": "none", "dimensions_of_bonding": 3, "is_polar": false, "nearest_neighbours_Å": {"Pd–Al": 2.69, "Pd–Pd": 2.69, "La–Pd": 2.92}, "neighbours": {"La": "12 Pd (4 at 2.92 and 8 at 3.00 Å) [cuboctahedron]", "Pd1": "4 La at 2.92 Å and 8 Pd at 3.00 Å [cuboctahedron]", "Pd2": "8 Pd at 2.69 Å and 4 Al at 2.92 Å [cuboctahedron]", "Pd3": "8 Pd (2 at 2.69, 4 at 2.92 and 2 at 3.00 Å), 2 Al at 2.69 Å and 2 La at 3.00 Å [cuboctahedron]", "Al": "12 Pd (8 at 2.69 and 4 at 2.92 Å) [cuboctahedron]"}, "shortest_distances_of_other_pairs_Å": {"La–Al": 3.9}, "lowest_mixture_of_other_formulas": [{"formula": "Pd5Al2", "space_group": "Pnma", "share_of_atoms": 0.438, "formation_energy_eV_per_atom": -0.731, "structure_is_by_analogy": true}, {"formula": "LaPd3", "space_group": "Pm-3m", "share_of_atoms": 0.375, "formation_energy_eV_per_atom": -0.82, "structure_is_from": "the Materials Project"}, {"formula": "LaPd5", "space_group": "P6/mmm", "share_of_atoms": 0.188, "formation_energy_eV_per_atom": -0.594, "structure_is_from": "the Materials Project"}], "energy_above_that_mixture_meV_per_atom": 43}, "notes_on_the_results": {"notes": ["The relaxed crystal is itself among the listed phases, one from Alexandria.", "No lower state came from starting with parallel or opposed spins."]}, "run_times": {"relaxation_and_ground_state": ["The learned potential PET-MAD, first guess at the structure, which DFT may not use (8 atoms): 18 s on 4 vCPUs (AMD EPYC).", "r²SCAN single point, 12 runs: from 6 s (8 atoms, 216 k-points, light settings) to 38 s (16 atoms, 108 k-points, spin-polarised, light settings) on 4 vCPUs (AMD EPYC), summing to 3.6 min.", "r²SCAN relaxation (8 atoms, 294 k-points, 5 steps): 16 s on 4 vCPUs (AMD EPYC).", "r²SCAN single point with band energies (8 atoms, 384 k-points, bands at 165 k-points): 15 s on 4 vCPUs (AMD EPYC).", "Together these used 18 vCPU-minutes."]}}